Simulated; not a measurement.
{"formula": "AuNb8Se20", "space_group": "C2/m", "property": "relaxed structure and formation energy", "method": {"name": "r²SCAN+rVV10", "program": "dft", "known_error": "On layered crystals in our tests, it missed measured formation enthalpies by 0.08 eV per atom and volumes by 1.9% on average. Its competing phases and elements may have used any of our builds. Put on one zero, their energies agreed within 0.13 meV per atom in nine of ten, but about one magnetic run in fifty ended in another state."}, "notes": ["A learned potential took the relaxation's first steps, and DFT finished it. No distortion of lower symmetry was looked for, except any that an order of spins or orbitals brings, so the crystal may be unstable against one.", "The values with spin–orbit coupling rest on a further run, with no atom moved and the spins started along c. All the others leave it out.", "The hull is built from a list of measured and predicted phases of these elements, in the same method. Most of those were relaxed by a learned potential and then loosely by DFT, which in a few left the potential's cell as it was.", "In our tests the cohesive energies of 22 transition metals missed by 0.4 eV per atom on average, and a compound carries its elements' errors in proportion.", "The states at the Fermi level are averaged over about 0.1 eV.", "A label such as Nb1 counts that element's sites, in the structure's order.", "The formation energy is relative to fcc Au, bcc Nb and trigonal Se.", "Our list of phases has no other structure of this formula, so none was compared."], "caution": "Some of these results are doubtful; see the notes after them.", "values": {"formation_energy_eV_per_atom": -0.864, "energy_above_hull_meV_per_atom": 0, "cohesive_energy_eV_per_atom": 4.73, "band_gap_eV": 0.0, "states_at_fermi_level_per_eV_per_atom": 0.32, "unenhanced_sommerfeld_coefficient_mJ_per_K2_per_mol_of_atoms": 0.74, "density_g_per_cm3": 6.35, "volume_Å3_per_atom": 22.73, "magnetic_order": "ferromagnetic", "kind_of_order_is_decided_in_this_method": false, "net_moment_μB_per_formula_unit": 1.67, "formation_energy_with_spin_orbit_eV_per_atom": -0.865, "band_gap_with_spin_orbit_eV": 0.0, "states_at_fermi_level_with_spin_orbit_per_eV_per_atom": 0.32, "dimensions_of_bonding": 2, "is_polar": false, "nearest_neighbours_Å": {"Se–Se": 2.36, "Au–Se": 2.47, "Nb–Se": 2.55}, "neighbours": {"Au": "4 Se (2 at 2.47 and 2 at 2.50 Å) [AuSe₄ square, angles 84 to 96°]", "Nb1": "6 Se (2 at 2.59, 3 at 2.62 and 1 at 2.63 Å) and 6 Nb (2 at 3.34, 2 at 3.46 and 2 at 3.55 Å) [NbSe₆ trigonal prism]", "Nb2": "7 Se at 2.61 to 2.81 Å and 4 Nb (2 at 3.46 and 2 at 3.55 Å)", "Nb3": "8 Se at 2.65 to 2.78 Å", "Nb4": "6 Se at 2.55 to 2.63 Å, 4 Nb (2 at 3.34 and 2 at 3.46 Å) and 2 Au at 3.39 Å [NbSe₆ trigonal prism]", "Se1 and Se4": "1 Au at 2.47 to 2.50 Å and 2 Nb at 2.62 to 2.63 Å", "Se2": "1 Se at 2.36 Å and 2 Nb at 2.65 Å", "Se3": "2 Se at 2.36 and 3.04 Å and 2 Nb at 2.67 Å", "Se5 and Se8": "3 Nb at 2.61 to 2.63 Å and 1 Se at 3.04 to 3.07 Å", "Se6": "4 Nb (2 at 2.65, 1 at 2.78 and 1 at 2.81 Å)", "Se7": "3 Nb (1 at 2.55 and 2 at 2.59 Å)", "Se9": "3 Nb (2 at 2.64 and 1 at 2.71 Å) and 1 Se at 3.07 Å", "Se10": "3 Nb (1 at 2.58 and 2 at 2.62 Å)"}, "shortest_distances_of_other_pairs_Å": {"Au–Au": 3.46}, "lowest_mixture_of_other_formulas": [{"formula": "Au2Nb6Se15", "space_group": "P-1", "share_of_atoms": 0.397, "formation_energy_eV_per_atom": -0.817, "structure_is_by_analogy": true}, {"formula": "NbSe3", "space_group": "P2_1/m", "share_of_atoms": 0.345, "formation_energy_eV_per_atom": -0.801, "structure_is_from": "the Materials Project"}, {"formula": "NbSe2", "space_group": "P6_3/mmc", "share_of_atoms": 0.259, "formation_energy_eV_per_atom": -1.009, "structure_is_from": "the Materials Project"}], "energy_above_that_mixture_meV_per_atom": -3}, "structure": {"cell": {"a": 20.441, "b": 3.463, "c": 19.475, "beta": 107.04}, "sites": [["Au", "2a", 0, 0, 0], ["Nb", "4i", 0.1715, 0, 0.8114], ["Nb", "4i", 0.2263, 0, 0.279], ["Nb", "4i", 0.3489, 0, 0.5558], ["Nb", "4i", 0.4169, 0, 0.0989], ["Se", "4i", 0.0179, 0, 0.1328], ["Se", "4i", 0.0508, 0, 0.3913], ["Se", "4i", 0.098, 0, 0.5174], ["Se", "4i", 0.1223, 0, 0.0063], ["Se", "4i", 0.1736, 0, 0.6772], ["Se", "4i", 0.2433, 0, 0.4278], ["Se", "4i", 0.2891, 0, 0.0857], ["Se", "4i", 0.303, 0, 0.8256], ["Se", "4i", 0.3629, 0, 0.6985], ["Se", "4i", 0.4277, 0, 0.2342]], "relaxed_in": "r²SCAN+rVV10", "before_relaxation": {"source": "a guess, made by putting other elements into another crystal's structure, and relaxing or resizing it with learned potentials", "space_group": "C2/m", "cell": {"a": 20.99, "b": 3.487, "c": 19.794, "beta": 105.65}, "sites": [["Au", "2a", 0, 0, 0], ["Nb", "4i", 0.1699, 0, 0.8104], ["Nb", "4i", 0.2312, 0, 0.281], ["Nb", "4i", 0.3438, 0, 0.5548], ["Nb", "4i", 0.4181, 0, 0.0958], ["Se", "4i", 0.0148, 0, 0.1302], ["Se", "4i", 0.0592, 0, 0.3948], ["Se", "4i", 0.1026, 0, 0.5167], ["Se", "4i", 0.1203, 0, 0.006], ["Se", "4i", 0.1723, 0, 0.6785], ["Se", "4i", 0.2457, 0, 0.4286], ["Se", "4i", 0.2942, 0, 0.0892], ["Se", "4i", 0.2975, 0, 0.8219], ["Se", "4i", 0.3552, 0, 0.6946], ["Se", "4i", 0.4258, 0, 0.2285]]}}, "notes_on_the_results": {"notes": ["Another state ties with parallel spins, which are shown by convention.", "Through its 4 Se, Au shares edges with 4 Nb. Through its 6 to 8 Se, each Nb shares faces with 0 to 2 Nb, edges with 0 to 2 Au and 4 to 6 Nb, and a corner with 0 to 1 Nb.", "The strongest bonds, judged by their lengths, form layers, and the shortest contact between those is Se–Se at 3.30 Å.", "The magnetic order is undecided, since a further order might lie lower by a rougher run, and the search that included it couldn't be completed. DFT often gives a metal weak moments that the real one lacks, so this one's may not be real."]}, "run_times": {"relaxation_and_ground_state": ["The learned potential PET-MAD, first guess at the structure, which DFT may not use (29 atoms): 11 s on 4 vCPUs (AMD EPYC).", "r²SCAN+rVV10 single point, 17 runs: from 19 s (29 atoms, 60 k-points, light settings) to 20 min (116 atoms, 24 k-points, spin-polarised, light settings) on 16 vCPUs (Intel Xeon), summing to 55 min.", "r²SCAN+rVV10 relaxation, 7 runs (spin-polarised): from 3.0 min (29 atoms, 320 k-points, 2 steps) to 26 min (116 atoms, 16 k-points, 11 steps) on 16 vCPUs, summing to 60 min.", "r²SCAN+rVV10 relaxation, out of memory (116 atoms, 80 k-points, spin-polarised): 54 s on 16 vCPUs (Intel Xeon).", "r²SCAN+rVV10 single point with band energies (29 atoms, 180 k-points, bands at 110 k-points, spin-polarised): 5.3 min on 16 vCPUs (Intel Xeon).", "r²SCAN+rVV10 single point with density of states (29 atoms, 45 k-points, 360-point k-mesh for the density of states, spin-polarised): 85 s on 16 vCPUs (Intel Xeon).", "r²SCAN+rVV10+SOC single point with density of states (29 atoms, 45 k-points, 360-point k-mesh for the density of states): 6.7 min on 16 vCPUs (Intel Xeon).", "Together these used 34 vCPU-hours."]}}